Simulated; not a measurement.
{"formula": "RuRh2Pt2", "space_group": "Immm", "property": "relaxed structure and formation energy", "method": {"name": "r²SCAN", "program": "dft", "known_error": "On alloys and other crystals with few anions or none in our tests, it missed measured formation enthalpies by 0.05 eV per atom and volumes by 1.5% on average. Its competing phases and elements may have used any of our builds. Put on one zero, their energies agreed within 0.13 meV per atom in nine of ten, but about one magnetic run in fifty ended in another state."}, "notes": ["A learned potential took the relaxation's first steps, and DFT finished it. No distortion of lower symmetry was looked for, except any that an order of spins or orbitals brings, so the crystal may be unstable against one.", "The values with spin–orbit coupling rest on a further run, with no atom moved. All the others leave it out.", "The hull is built from a list of measured and predicted phases of these elements, in the same method. Most of those were relaxed by a learned potential and then loosely by DFT, which in a few left the potential's cell as it was.", "In our tests the cohesive energies of 22 transition metals missed by 0.4 eV per atom on average, and a compound carries its elements' errors in proportion.", "The states at the Fermi level are averaged over about 0.1 eV.", "The formation energy is relative to hcp Ru, fcc Rh and fcc Pt.", "Our list of phases has no other structure of this formula, so none was compared."], "values": {"formation_energy_eV_per_atom": -0.014, "energy_above_hull_meV_per_atom": 27, "cohesive_energy_eV_per_atom": 5.72, "band_gap_eV": 0.0, "states_at_fermi_level_per_eV_per_atom": 1.23, "unenhanced_sommerfeld_coefficient_mJ_per_K2_per_mol_of_atoms": 2.9, "density_g_per_cm3": 16.19, "volume_Å3_per_atom": 14.3, "magnetic_order": "none", "formation_energy_with_spin_orbit_eV_per_atom": -0.013, "band_gap_with_spin_orbit_eV": 0.0, "states_at_fermi_level_with_spin_orbit_per_eV_per_atom": 1.22, "dimensions_of_bonding": 3, "is_polar": false, "nearest_neighbours_Å": {"Rh–Rh": 2.6, "Ru–Rh": 2.69, "Ru–Pt": 2.7}, "neighbours": {"Ru": "8 Rh at 2.69 Å, 2 Pt at 2.70 Å and 2 Ru at 2.72 Å [cuboctahedron]", "Rh": "3 Rh (1 at 2.60 and 2 at 2.72 Å), 4 Ru at 2.69 Å and 5 Pt (4 at 2.74 and 1 at 2.85 Å) [cuboctahedron]", "Pt": "1 Ru at 2.70 Å, 6 Pt (2 at 2.72 and 4 at 2.76 Å) and 5 Rh (4 at 2.74 and 1 at 2.85 Å) [cuboctahedron]"}, "lowest_mixture_of_other_formulas": [{"formula": "Ru3Rh5Pt4", "space_group": "Pmm2", "share_of_atoms": 0.8, "formation_energy_eV_per_atom": -0.043, "structure_is_from": "our own calculations"}, {"formula": "RhPt2", "space_group": "Immm", "share_of_atoms": 0.2, "formation_energy_eV_per_atom": -0.028, "structure_is_from": "Alexandria"}], "energy_above_that_mixture_meV_per_atom": 27}, "structure": {"cell": {"a": 2.716, "b": 3.842, "c": 13.703}, "sites": [["Ru", "2a", 0, 0, 0], ["Rh", "4i", 0, 0, 0.4052], ["Pt", "4i", 0, 0, 0.197]], "relaxed_in": "r²SCAN", "before_relaxation": {"source": "a calculated one from the Alexandria database", "space_group": "Immm", "cell": {"a": 2.742, "b": 3.873, "c": 13.839}, "sites": [["Ru", "2a", 0, 0, 0], ["Rh", "4i", 0, 0, 0.4049], ["Pt", "4i", 0, 0, 0.1971]]}}, "notes_on_the_results": {"notes": ["No lower state came from starting with parallel or opposed spins."]}, "run_times": {"relaxation_and_ground_state": ["The learned potential PET-MAD, first guess at the structure, which DFT may not use (5 atoms): 10 s on 4 vCPUs (AMD EPYC).", "r²SCAN single point, 12 runs: from 7 s (5 atoms, 480 k-points, light settings) to 28 s (10 atoms, 240 k-points, spin-polarised, light settings) on 4 vCPUs (AMD EPYC), summing to 2.8 min.", "r²SCAN single point, 3 runs (10 atoms, 240 k-points, spin-polarised, light settings): 12 to 13 s each on 16 vCPUs, summing to 37 s.", "r²SCAN relaxation (5 atoms, 560 k-points, 4 steps): 9 s on 4 vCPUs (AMD EPYC).", "r²SCAN relaxation (5 atoms, 1,280 k-points, 4 steps): 10 s on 16 vCPUs (AMD EPYC).", "r²SCAN single point with band energies (5 atoms, 560 k-points, bands at 535 k-points): 20 s on 4 vCPUs (AMD EPYC).", "r²SCAN single point with density of states (5 atoms, 384 k-points, 3,072-point k-mesh for the density of states): 18 s on 4 vCPUs (AMD EPYC).", "r²SCAN+SOC single point with density of states (5 atoms, 384 k-points, 3,072-point k-mesh for the density of states): 22 s on 16 vCPUs (AMD EPYC).", "Together these used 33 vCPU-minutes."]}}